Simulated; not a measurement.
{"formula": "LaCuSnSe3", "space_group": "P2_1/m", "property": "Mössbauer parameters", "of": {"nucleus": "119Sn"}, "method": {"name": "r²SCAN+rVV10", "program": "dft", "known_error": "In our tests its isomer shifts missed 27 measured ones by 0.12 mm/s on average, and its splittings were typically a quarter off, and too large for tin(II)."}, "notes": ["The parameters are for atoms at rest. Velocities are for the γ ray of 23.87 keV. The splitting has the sign of eQVzz, for the excited level's tabulated quadrupole moment Q of −132 mb (Stone, IAEA, INDC(NDS)-0833, 2021).", "The isomer shift is against CaSnO₃ or SnO₂, from the density at the nucleus by a straight line that is fitted to the measured shifts of 27 sites. How well it ranks similar crystals hasn't been tested.", "Spin–orbit coupling is left out, which can move the gradients at and beside Sn. In our tests it moved some heavy elements' by next to nothing, and Bi's in Bi₂Se₃ by over half.", "The remaining notes are on the crystal's structure and ground state.", "r²SCAN+rVV10 puts Cu's and Ag's filled d levels too high, so such a compound's gap is typically 0.6 to 1.1 eV too narrow, and can close."], "values": {"sites": {"Sn": {"isomer_shift_mm_per_s": 3.86, "quadrupole_splitting_mm_per_s": 0.7, "Vzz_1e21_V_per_m2": -8.47, "asymmetry": 0.01, "Vzz_axis": "towards a neighbouring Se"}}}, "structure": {"cell": {"a": 8.808, "b": 4.034, "c": 8.862, "beta": 98.77}, "sites": [["La", "2e", 0.1564, 0.25, 0.2265], ["Cu", "2e", 0.0739, 0.25, 0.575], ["Sn", "2e", 0.6496, 0.25, 0.1636], ["Se", "2e", 0.1046, 0.25, 0.8619], ["Se", "2e", 0.6023, 0.25, 0.8438], ["Se", "2e", 0.7924, 0.25, 0.51]], "relaxed_in": "r²SCAN+rVV10", "starting_structure": "a calculated one from the Alexandria database"}, "ground_state": {"method": "r²SCAN+rVV10", "program": "dft", "energy_above_hull_meV_per_atom": 76, "magnetic_order": "none"}, "notes_on_the_results": {"notes": ["By Löwdin's projections, Sn's valence shell holds 1.90 s and 1.66 p electrons, of which the p orbital along the axis of Vzz holds 0.60 electrons, and the two across it 0.53 each on average. These counts move charge from anions to cations, so they compare only between sites with like neighbours, and to about 0.03 electron. In our tests an imbalance of under 0.2 electron followed the gradient poorly. In a few test crystals an s electron was worth about +3.6 mm/s of shift, and a p electron −0.4."]}, "run_times": {"this_property": ["r²SCAN+rVV10 single point with electric field gradients (12 atoms, 140 k-points): 12 s on 16 vCPUs (AMD EPYC).", "r²SCAN+rVV10 single point (12 atoms, 140 k-points): 20 s on 16 vCPUs (AMD EPYC).", "Together these used 8.5 vCPU-minutes."]}}